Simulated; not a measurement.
{"formula": "Zr2Pt3Au3", "space_group": "R32", "property": "plasma frequency and Fermi velocity", "method": {"name": "r²SCAN", "program": "The DFT code and BoltzTraP2 26.3.1", "known_error": "In our tests on 28 metals, its plasma frequencies missed the measured ones by 13% in the median and were mostly too high, most of all in the magnets Fe and FeSn, at 1.7 and 2.6 times the measured."}, "notes": ["BoltzTraP2 interpolated the bands from 168 irreducible k-points. The sums over the Fermi surface are at 300 K, without spin–orbit coupling. The plasma frequency is Drude's, unscreened. All electrons are taken to have one mean free path λ, which isn't calculated. Correlations that make electrons heavier are left out."], "values": {"plasma_frequency_eV": 3.31, "rms_fermi_velocity_1e5_m_per_s": 4.16, "resistivity_times_mean_free_path_1e-16_ohm_m2": 21.8, "lowest_plasma_frequency_eV": 3.03, "highest_plasma_frequency_eV": 3.44, "resistivity_times_mean_free_path_along_best_axis_1e-16_ohm_m2": 20.0, "resistivity_times_mean_free_path_along_worst_axis_1e-16_ohm_m2": 26.5}, "structure": {"cell": {"a": 7.702, "c": 8.255}, "sites": [["Zr", "6c", 0, 0, 0.2205], ["Pt", "9d", 0.2941, 0, 0], ["Au", "9e", 0.7476, 0, 0.5]], "relaxed_in": "r²SCAN", "starting_structure": "a calculated one from the Alexandria database"}, "ground_state": {"method": "r²SCAN", "program": "dft", "energy_above_hull_meV_per_atom": 60, "magnetic_order": "none"}, "notes_on_the_results": {"notes": ["The plasma frequency is 3.44 eV in the ab plane and 3.03 along c, with a root mean square of 3.31. On their own k-mesh, these sums have 0.43 states per eV and atom at the Fermi level.", "The resistivity times λ is 20.0 × 10⁻¹⁶ Ω m² in the ab plane and 26.5 along c, with a harmonic mean of 21.8."]}, "run_times": {"this_property": ["r²SCAN single point with band energies (8 atoms, 320 k-points, bands at 72 k-points): 26 s on 4 vCPUs (AMD EPYC).", "r²SCAN single point with band energies, 2 runs (8 atoms, 320 k-points): 16 s (bands at 168 k-points) and 23 s (bands at 320 k-points) on 16 vCPUs (AMD EPYC).", "BoltzTraP2, band interpolation and Boltzmann transport, 2 runs (8 atoms, 4 bands): 5 s (72 irreducible k-points) and 6 s (168 irreducible k-points) on 4 vCPUs (AMD EPYC).", "Together these used 13 vCPU-minutes."]}}